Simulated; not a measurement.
{"formula": "YbCl2", "space_group": "Pbca", "property": "relaxed structure and ground state", "method": {"name": "optB88-vdW", "program": "VASP 6.6.1", "in_general": "The crystal is relaxed with density functional theory in VASP, a plane-wave PAW code, using optB88-vdW, a nonlocal van der Waals functional, with spin. DFT starts from a learned potential's guess (PET-MAD or PET-OMat) where that lies near the starting structure, and from the starting structure too where the guess goes far. A few collinear magnetic orders are tried wherever a moment survives, and the relaxation keeps the starting symmetry unless such an order lowers it. All this is at 0 K, for perfectly ordered crystals, without zero-point energy, spin–orbit coupling or a Hubbard U. VASP gives the energies, forces and stresses, and our own optimiser moves the atoms and the cell, with the stress corrected for the finite cutoff."}, "caution": "Some of these results are doubtful; see the notes after them.", "values": {"volume_Å3_per_atom": 24.73, "density_g_per_cm3": 5.46, "formation_energy_eV_per_atom": -2.536, "band_gap_eV": 0.96, "least_direct_gap_eV": 0.96, "magnetic_order": "none"}, "structure": {"cell": {"a": 6.639, "b": 12.929, "c": 6.915}, "sites": [["Yb", "8c", 0.228, 0.1111, 0.0477], ["Cl", "8c", 0.0044, 0.0323, 0.7338], ["Cl", "8c", 0.1552, 0.7039, 0.39]], "relaxed_in": "optB88-vdW", "starting_structure": "a calculated one from the Materials Project", "before_relaxation": {"space_group": "Pbca", "cell": {"a": 6.635, "b": 13.047, "c": 6.851}, "sites": [["Yb", "8c", 0.2323, 0.1123, 0.0446], ["Cl", "8c", 0.0001, 0.0276, 0.7378], ["Cl", "8c", 0.1372, 0.7086, 0.379]]}}, "notes_on_the_results": {"notes": ["Relaxed YbCl₂: space group Pbca, 24 atoms in the primitive cell, 24.73 Å³ per atom, 5.46 g/cm³", "Neighbours: Yb has 7 Cl at 2.74 to 2.87 Å. Cl1 has 4 Yb at 2.82 to 2.87 Å. Cl2 has 3 Yb (1 at 2.74, 1 at 2.76 and 1 at 2.85 Å).", "DFT ends in this structure both from the starting structure and from a learned potential's guess.", "Formation energy: −2.536 eV per atom, from fcc Yb (space group Fm-3m) and Cl₂ molecules.", "Magnetism: no moments survive from a start with parallel spins.", "Band gap (optB88-vdW): 0.96 eV, direct, at Γ. The valence bands are as high at the zone-boundary point k = (0.5, 0, 0), to within 0.01 eV. But optB88-vdW puts ytterbium's filled 4f states too high, so the real gap may be much wider. Here k is in the reciprocal axes of the conventional cell."], "on_the_method": {"caveats": ["The valence bands are as high at the zone-boundary point k = (0.5, 0, 0), to within 0.01 eV. But optB88-vdW puts ytterbium's filled 4f states too high, so the real gap may be much wider."]}}, "run_times": {"this_calculation": ["VASP, optB88-vdW single point, 5 runs (24 atoms): from 2.4 min (8 k-points, spin-polarised, light settings) to 7.2 min (64 k-points) on 32 vCPUs (AMD EPYC), summing to 25 min.", "The learned potential PET-OMat, finite-difference Hessian to precondition DFT's relaxation, 2 runs (24 atoms): 8 to 12 s each on 4 vCPUs (Intel Xeon).", "VASP, optB88-vdW relaxation, 2 runs (24 atoms): 15 min (8 k-points, 7 steps) and 41 min (18 k-points, 13 steps) on 32 vCPUs (AMD EPYC).", "VASP, optB88-vdW single point with band energies (24 atoms, 48 k-points, bands at 86 k-points): 18 min on 32 vCPUs (AMD EPYC).", "Together these used 53 vCPU-hours."]}}